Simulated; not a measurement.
{"formula": "Ca3Sb2Te2S4", "space_group": "R-3m", "property": "large polarons", "method": {"name": "r²SCAN+rVV10, by Fröhlich's model and Feynman's solution of it, from the band masses, the Born charges and the vibrations at Γ, with the response to a field in r²SCAN", "program": "dft", "known_error": "In our tests on six simple semiconductors and halides, the electrons' coupling lay within 20% of the value that follows from measurements in five (listed by Devreese, arXiv:cond-mat/0004497) and was half of it in CuCl (whose measured phonon we took from memory), and holes, edges of d or f bands and compounds of Pb, Bi or Po weren't tested."}, "notes": ["Spin–orbit coupling is left out. Where an edge is made of the levels of Sb or Te, other than s levels, it can change that carrier's mass severalfold, and the other values change with the mass.", "Masses are in electron masses, at the polar phonons' energy from each band edge, and α is the Fröhlich coupling. The model leaves out short-range forces, which can trap a carrier whatever its α.", "The remaining notes are on the crystal's structure and ground state.", "The gap in r²SCAN+rVV10 is typically 20 to 30% too narrow, by our tests.", "With spin–orbit coupling a gap in r²SCAN+rVV10 is usually too narrow, so it needn't be nearer the real one than the gap without."], "caution": "Some of these results are doubtful; see the notes after them.", "values": {"electron_frohlich_coupling": 0.981, "electron_polaron_binding_meV": 25, "electron_polaron_mass_m_e": 0.29, "hole_frohlich_coupling": 1.87, "hole_polaron_binding_meV": 47, "hole_polaron_mass_m_e": 1.4, "mean_longitudinal_polar_phonon_meV": 25}, "structure": {"cell": {"a": 4.083, "c": 60.004}, "sites": [["Ca", "3a", 0, 0, 0], ["Ca", "6c", 0, 0, 0.2794], ["Sb", "6c", 0, 0, 0.4433], ["Te", "6c", 0, 0, 0.1939], ["S", "6c", 0, 0, 0.0804], ["S", "6c", 0, 0, 0.3603]], "relaxed_in": "r²SCAN+rVV10", "starting_structure": "a calculated one, made by putting other elements into a structure from the Materials Project or the Crystallography Open Database and relaxing it with the learned potential PET-OMat"}, "ground_state": {"method": "r²SCAN+rVV10", "program": "dft", "energy_above_hull_meV_per_atom": 31, "magnetic_order": "none"}, "notes_on_the_results": {"notes": ["ε∞ is 9.55 and ε₀ is 36.8, and 1/ε∞ − 1/ε₀, as a mean over directions, is 0.0762. The longitudinal polar modes that screen most lie between 8 and 40 meV. One mean stands for them only roughly.", "Electrons, at Γ: the conductivity mass is 0.23, and α uses ⟨√m⟩² = 0.28. Summed over the polar modes, α is 0.98, and with a mean phonon of 25 meV the length √(ħ/2mω) is 23.3 Å. The polaron is bound by 25.1 meV, and its mass is 0.29. With the band's anisotropy, the coupling is taken to add to the polaron's mass as α = 1.19 would in a round band. By direction and band, the masses run from about 0.17 to 1.3 or more, so one mass stands for them only roughly.", "Holes, at Γ: the conductivity mass is 0.92, and α uses ⟨√m⟩² = 1.0. Summed over the polar modes, α is 1.87, and with a mean phonon of 24 meV the length √(ħ/2mω) is 12.5 Å. The polaron is bound by 46.7 meV, and its mass is 1.4. With the band's anisotropy, the coupling is taken to add to the polaron's mass as α = 2.12 would in a round band.", "With so narrow a calculated gap, ε∞ and a light band's mass can be far off, and the polarons' values with them.", "The remaining notes are on the crystal's structure and ground state.", "The crystal's relaxation moved far from the starting structure."]}, "run_times": {"this_property": ["r²SCAN+rVV10 finite-difference Γ-point phonons with their ground state, 2 runs (11 atoms): 28 s (100 k-points) and 61 s (361 k-points) on 16 vCPUs (AMD EPYC).", "r²SCAN DFPT permittivity and Born charges with their ground state (11 atoms, 100 k-points, further k-points of its own for the field's response): 16 s on 16 vCPUs (AMD EPYC).", "r²SCAN+rVV10 single point with band energies (11 atoms, 49 k-points, bands at 56 k-points): 4 s on 16 vCPUs (AMD EPYC).", "Together these used 29 vCPU-minutes."]}}